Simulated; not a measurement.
{"formula": "IrAsS", "space_group": "Pmn2_1", "property": "Bader charges", "method": {"name": "r²SCAN, with Bader's analysis of the density", "program": "our DFT code", "known_error": "In our tests on over 100 crystals, our DFT code's and VASP's mean charges of an element differed by 0.01 e in the median, and by about 0.3 e at most, in perchlorates, where our DFT code's match a calculation with all the electrons."}, "notes": ["A Bader charge is not an oxidation state: in a salt it's usually smaller, and in an alloy it also counts how the atoms share the space.", "Our own script averages the atoms' charges, and gives any maximum of the density on a bond between two like atoms of a non-metal or metalloid to those atoms.", "The values leave out spin–orbit coupling.", "The remaining notes are on the crystal's structure and ground state.", "The gap in r²SCAN is typically 20 to 30% too narrow, by our tests."], "values": {"mean_charges_e": {"Ir": 0.11, "As": 0.39, "S": -0.5}, "mean_basin_volumes_Å3": {"Ir": 17.4, "As": 16.1, "S": 17.3}}, "structure": {"cell": {"a": 3.707, "b": 4.712, "c": 5.813}, "sites": [["Ir", "2a", 0, 0.246, 0], ["As", "2a", 0, 0.4565, 0.3793], ["S", "2a", 0, 0.0562, 0.6189]], "relaxed_in": "r²SCAN", "starting_structure": "a calculated one from the Open Quantum Materials Database"}, "ground_state": {"method": "r²SCAN", "program": "our DFT code", "energy_above_hull_meV_per_atom": 39, "magnetic_order": "none"}, "notes_on_the_results": {"notes": ["The remaining notes are on the crystal's structure and ground state.", "The crystal lies 39 meV per atom above another structure of this formula, one built by analogy with a form of IrSbS, in space group Pca2_1."]}, "run_times": {"this_property": ["Our DFT code, r²SCAN single point with Bader charges (6 atoms, 400 k-points): 17 s on 4 vCPUs (AMD EPYC)."]}}